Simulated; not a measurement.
{"formula": "CaY2HfO6", "space_group": "R3", "property": "Bader charges", "method": {"name": "r²SCAN, with Bader's analysis of the density", "program": "our DFT code", "known_error": "In our tests on over 100 crystals, our DFT code's and VASP's mean charges of an element differed by 0.01 e in the median, and by about 0.3 e at most, in perchlorates, where our DFT code's match a calculation with all the electrons."}, "notes": ["A Bader charge is not an oxidation state: in a salt it's usually smaller, and in an alloy it also counts how the atoms share the space.", "Our own script averages the atoms' charges, and gives any maximum of the density on a bond between two like atoms of a non-metal or metalloid to those atoms.", "The values leave out spin–orbit coupling.", "The remaining notes are on the crystal's structure and ground state.", "The gap in r²SCAN is typically 20 to 30% too narrow, by our tests."], "values": {"mean_charges_e": {"Ca": 1.58, "Y": 2.22, "Hf": 2.66, "O": -1.45}, "mean_basin_volumes_Å3": {"Ca": 11.8, "Y": 12.9, "Hf": 10.3, "O": 15.3}}, "structure": {"cell": {"a": 5.692, "c": 14.922}, "sites": [["Ca", "3a", 0, 0, 0], ["Y", "3a", 0, 0, 0.2186], ["Y", "3a", 0, 0, 0.7212], ["Hf", "3a", 0, 0, 0.5093], ["O", "9b", 0.0073, 0.3699, 0.7803], ["O", "9b", 0.0584, 0.6732, 0.2733]], "relaxed_in": "r²SCAN", "starting_structure": "a calculated one from the Alexandria database"}, "ground_state": {"method": "r²SCAN", "program": "our DFT code", "energy_above_hull_meV_per_atom": 49, "magnetic_order": "none"}, "run_times": {"this_property": ["Our DFT code, r²SCAN single point with Bader charges (10 atoms, 320 k-points): 18 s on 4 vCPUs (AMD EPYC)."]}}